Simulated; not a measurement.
{"step": "the O vacancy + H₂ → 2 H on its cations", "site": "a vacancy of O", "place": "0.6 Å into the amorphous HfO₂ from interface 2, amorphous HfO₂ over amorphous SiO₂", "stack": "amorphous HfO₂ on amorphous SiO₂", "series": ["the reactions of one O vacancy (at O216, a vacancy of O) in a stack of amorphous HfO₂ on amorphous SiO₂, by the reagent"], "model": "The clean cell has 225 atoms and is 11.0 × 11.0 Å in the plane. It repeats 12 Å of amorphous HfO₂ and 12 Å of amorphous SiO₂, with no vacuum. The periodic stack has 12 Å of amorphous HfO₂ and 12 Å of amorphous SiO₂, with two abrupt interfaces and no hydrogen. Both glasses were melted and quenched together, with walls to keep their cations from mixing, on the learned potential NEP89, and then annealed on the learned potential PET-MAD, while a restraint kept the layers from polarising along the normal. This one was chosen from 12 that r²SCAN relaxed, by their energies, gaps, built-in fields and odd coordinations. r²SCAN aged it by keeping whichever of 441 local disturbances lowered it, and relaxed its atoms and its period at a fixed area. It is one model of many possible local structures.", "method": "Plane-wave PAW DFT in our DFT code, with waves that fade out about a cutoff of 510 eV and end at 561, the one k-point (¼, ¼, ¼) and 0.01 eV of Gaussian smearing. A model of springs sketched routes for this step, with its possible partners and the sides from which they meet. PET-MAD and another learned potential followed those, and proposed 2 routes. The meta-GGA r²SCAN took a single point at each one's top, and relaxed the ends of the lowest 1, with all atoms free in a fixed lattice. It ran a climbing-image nudged elastic band of five inner images on 1 of them. The screened hybrid HSE06 then relaxed that route's ends and band again. The values in the double range-separated hybrid HISS are single points on HSE06's structures. The values in r²SCAN+rVV10 and the GGA RPBE are single points on r²SCAN's structures. The periodic images of each stage's fitted dipole are removed by this study's own model of layered dielectrics. Every functional's start, top and end were solved with a search for lower electronic states. This is one step at one site of one model, and another mechanism can be lower. The energies have no vibrations, tunnelling or temperature.", "known_errors": "Against 10 measured activation energies of H₂'s reaction with dangling bonds and of the H's loss, with zero-point terms, HSE06 was 0.35 eV off on average (16% of their size). That missed our marks, but beat predicting no change between like cases. The others' mean misses were: HISS 0.36 eV (17%), r²SCAN 0.39 eV (18%). At the Si and Ge of a channel, its barriers counted from H₂ in the gas were on average 0.33 eV too low (21%), and its energies to free an H atom 0.48 eV too high (18%). Some of the measured barriers count from H₂ dissolved in the oxide, which could move that first error by 0.1 eV (6%) either way. Those are all in Si, SiGe, SiC or SiO₂, and no other material's, passivant's or step's energy was checked. In 162 cases drawn at random, a wider search from another seed found a top over 0.1 eV lower in r²SCAN for 11, by up to 1.05 eV (65% of its barrier). In 124 cases, VASP's r²SCAN barrier on the same structures differed by 0.01 eV on average (0.9%). A site alone was relaxed once from the clean stack's structure, with no search for lower forms. ", "notes": ["The two paths differ in whether Hf31–O85 changes, so some of the functionals' spread may come from that."], "conventions": "The reaction energy is the end's less the start's. Each is this route's own local minimum, with the reactants or the products side by side, and their lowest form can lie well under it. Atoms keep their numbers in the clean stack, but for added ones and the site's own H, which follow those, and z runs across the layers. Each near atom is given in one periodic image, so a bond may cross the cell's edge. An IAO charge is an atom's charge in our DFT code's intrinsic atomic orbitals.", "bonds_in_HSE06": {"broken": ["Hf27–O70", "H226–H227"], "formed": ["Hf16–H226", "Hf28–H227", "Si150–H227"]}, "barrier_eV": {"HSE06": 0.45, "HISS": 0.54, "r²SCAN": 0.37, "r²SCAN+rVV10": 0.36, "RPBE": 0.23}, "reverse_barrier_eV": {"HSE06": 2.13, "HISS": 2.42, "r²SCAN": 2.08, "r²SCAN+rVV10": 2.04, "RPBE": 1.73}, "reaction_energy_eV": {"HSE06": -1.69, "HISS": -1.88, "r²SCAN": -1.71, "r²SCAN+rVV10": -1.67, "RPBE": -1.5}, "eV over the neutral site alone and H₂ in the gas": {"start": {"HSE06": 0.99, "HISS": 0.96, "r²SCAN": 0.91, "r²SCAN+rVV10": 0.79, "RPBE": 1.45}, "end": {"HSE06": -0.7, "HISS": -0.91, "r²SCAN": -0.8, "r²SCAN+rVV10": -0.88, "RPBE": -0.05}}, "agreement_of_the_functionals": {"spread_of_the_barrier": "0.31 eV, or 69% of HSE06's barrier", "all_give_the_reaction_energy_one_sign": true}, "paths": {"HSE06": {"distance_along_it_angstrom": [0.0, 1.63, 4.13, 5.8, 7.99, 9.7, 11.35], "uncorrected_energy_eV": [0.0, 0.22, 0.2, 0.4, 0.44, -0.25, -1.69], "lengths_angstrom": {"Hf16–H226": [2.73, 3.19, 3.88, 3.9, 2.91, 2.64, 2.17], "Hf27–O70": [2.58, 2.82, 2.88, 2.9, 2.75, 2.86, 3.05], "Hf28–H226": [4.04, 2.91, 2.26, 2.7, 3.95, 3.69, 3.8], "Hf28–H227": [3.44, 3.57, 2.27, 2.78, 3.36, 2.91, 2.23], "Si150–H227": [2.96, 2.95, 2.81, 2.57, 2.33, 1.94, 1.47], "H226–H227": [0.76, 0.75, 0.75, 0.74, 0.76, 0.81, 2.17]}}, "r²SCAN": {"distance_along_it_angstrom": [0.0, 1.54, 4.12, 5.68, 8.03, 10.42, 10.94], "uncorrected_energy_eV": [0.0, 0.18, 0.16, 0.27, 0.37, -1.71], "lengths_angstrom": {"Hf16–H226": [2.71, 3.22, 3.88, 3.98, 2.92, 2.18, 2.17], "Hf27–O70": [2.65, 2.83, 2.87, 2.87, 2.66, 2.82, 3.04], "Hf28–H226": [4.06, 2.96, 2.26, 2.65, 3.95, 3.83, 3.81], "Hf28–H227": [3.45, 3.68, 2.27, 2.62, 3.36, 2.25, 2.24], "Hf31–O85": [2.36, 2.38, 2.34, 2.3, 2.29, 2.58, 2.84], "Si150–H227": [2.95, 3.06, 2.78, 2.59, 2.33, 1.47, 1.47], "H226–H227": [0.75, 0.75, 0.75, 0.74, 0.76, 2.13, 2.18]}}}, "hydrogen's_vibrations_in_r²SCAN": {"moving_atoms_with_all_others_held": ["H226", "H227"], "harmonic_modes_per_cm": {"start": [390, 552, 586, 751, 897, 4212], "top": [403, 490, 569, 858, 1113, 4108], "end": [744, 920, 994, 1112, 1524, 2256], "H₂ in the gas": [4437]}, "note": "The top's unstable mode needs atoms that are held here, so it isn't among these, and the top's zero-point term keeps a mode too many.", "zero_point_energy_to_add_eV": {"barrier": {"H": 0.009, "D": 0.007}, "top_over_H₂_in_the_gas": {"H": 0.19, "D": 0.14}, "reverse_barrier": {"H": -0.001, "D": 0.0}, "reaction_energy": {"H": 0.01, "D": 0.007}}}, "rates": {"about": "Estimates as (kT/h) exp(−barrier/kT), with any zero-point term above, and with no entropy or tunnelling. They are for atoms that already lie as at that end, so the supply of a reactant isn't in them. A barrier under 0.15 eV has none, nor has a path with no top between its ends, or an end that is held or that lies over a dip. The isotope ratio is from the harmonic partition functions of the modes above. An error of 0.1 eV is a factor of 18 at 125 °C, and of 6 at 400 °C.", "forward at 125 °C": {"log10_per_second": {"HSE06": 7.1, "HISS": 6.0, "r²SCAN": 8.1, "r²SCAN+rVV10": 8.2, "RPBE": 9.9}, "spread_in_decades": 3.9, "rate_over_that_with_D_for_every_moving_H": 0.9}, "forward at 400 °C": {"log10_per_second": {"HSE06": 9.7, "HISS": 9.0, "r²SCAN": 10.3, "r²SCAN+rVV10": 10.4, "RPBE": 11.4}, "spread_in_decades": 2.4, "rate_over_that_with_D_for_every_moving_H": 1.0}, "reverse at 125 °C": {"log10_per_second": {"HSE06": -14.0, "HISS": -17.7, "r²SCAN": -13.4, "r²SCAN+rVV10": -12.9, "RPBE": -9.0}, "spread_in_decades": 8.7, "rate_over_that_with_D_for_every_moving_H": 0.7}, "reverse at 400 °C": {"log10_per_second": {"HSE06": -2.8, "HISS": -5.0, "r²SCAN": -2.4, "r²SCAN+rVV10": -2.1, "RPBE": 0.2}, "spread_in_decades": 5.2, "rate_over_that_with_D_for_every_moving_H": 0.8}}, "electrons_in_HSE06": {"gap of amorphous HfO₂, eV": 5.55, "start": {"iao_charges": {"H226": 0.06, "H227": 0.04, "Si150": 0.84, "Hf28": 1.59}, "localised orbitals over the valence edge of amorphous HfO₂": [{"eV": 2.93, "spin": "both", "filling": 1.0, "largest_shares": {"Si150": 0.56, "O96": 0.09}}]}, "top": {"iao_charges": {"H226": 0.11, "H227": -0.01, "Si150": 0.9, "Hf28": 1.57}, "localised orbitals over the valence edge of amorphous HfO₂": [{"eV": 2.05, "spin": "both", "filling": 1.0, "largest_shares": {"Si150": 0.52, "O96": 0.11, "O62": 0.11}}, {"eV": 5.63, "spin": "both", "filling": 0.0, "largest_shares": {"Si150": 0.34, "H227": 0.09, "Hf28": 0.09, "O208": 0.06}}]}, "end": {"iao_charges": {"H226": -0.31, "H227": -0.21, "Si150": 1.57, "Hf28": 1.56}, "localised orbitals over the valence edge of amorphous HfO₂": [{"eV": 0.63, "spin": "both", "filling": 1.0, "largest_shares": {"H226": 0.46, "O102": 0.08}}]}}, "ends_in_HSE06": {"start": [{"atom": "H226", "bonds_angstrom": {"H227": 0.756, "Hf22": 2.247}, "bond_angles_degrees": [87.7]}, {"atom": "H227", "bonds_angstrom": {"H226": 0.756}}, {"atom": "Si150", "bonds_angstrom": {"O96": 1.7, "O208": 1.74, "O62": 1.894}, "bond_angles_degrees": [82.8, 97.6, 102.0]}, {"atom": "Hf28", "bonds_angstrom": {"O75": 1.976, "O183": 2.015, "O115": 2.04, "O92": 2.102, "O89": 2.182, "O212": 2.283}}], "end": [{"atom": "H226", "bonds_angstrom": {"Hf22": 1.916, "Hf16": 2.166}, "bond_angles_degrees": [107.8]}, {"atom": "H227", "bonds_angstrom": {"Si150": 1.472, "Hf28": 2.226}, "bond_angles_degrees": [138.9]}, {"atom": "Si150", "bonds_angstrom": {"H227": 1.472, "O96": 1.591, "O208": 1.616, "O62": 1.675}, "bond_angles_degrees": [92.1, 104.0, 104.4, 114.2, 116.0, 126.3]}, {"atom": "Hf28", "bonds_angstrom": {"O75": 2.011, "O183": 2.023, "O115": 2.079, "O92": 2.081, "O89": 2.185, "H227": 2.226, "O212": 2.317}}]}, "near_atoms_in_HSE06_angstrom": {"start": {"H227": [0.0, -0.09, -0.15], "H226": [0.01, -0.83, 0.01], "Hf22": [0.11, -0.25, 2.18], "O208": [1.53, 0.88, -1.49], "Si150": [0.52, 0.84, -2.91], "O92": [-1.39, 1.07, 1.54], "O102": [1.84, 1.4, 0.89], "O81": [-0.86, -2.13, 1.3], "O96": [-0.87, 0.17, -2.19], "O112": [1.92, -1.16, 1.47], "Hf16": [2.66, -0.23, -0.18], "O59": [2.25, -1.87, -1.21], "O115": [-0.01, 3.2, 0.23], "Hf28": [-1.98, 2.68, 0.32], "Hf21": [1.64, 2.87, -0.85], "Si127": [-1.94, -1.0, -2.57], "O169": [-3.41, -0.43, -2.38], "O212": [-3.56, 1.03, 0.2], "Hf13": [-3.29, 0.25, 2.14], "Hf27": [-1.98, -3.25, 0.13], "O157": [-1.83, -2.25, -1.52], "O62": [0.31, 2.68, -2.52], "O75": [-2.07, 3.17, -1.59], "O70": [-3.9, -1.63, 0.73], "Si132": [-1.08, 3.54, -2.8], "O89": [-1.59, 4.43, 1.56], "O183": [-3.78, 3.44, 0.84], "O87": [2.23, 0.47, -5.49], "Hf26": [-3.44, 5.09, 2.05]}, "top, those over 0.1 Å from the start": {"H227": [0.0, 0.0, 0.0], "H226": [-0.1, -0.75, 0.05], "O208": [1.42, 0.82, -1.57], "Si150": [-0.1, 0.64, -2.24], "O96": [-0.36, -0.99, -2.39], "Hf16": [2.74, -0.15, -0.17], "O59": [2.45, -1.83, -1.17], "O115": [0.1, 3.3, 0.23], "Hf28": [-1.88, 2.77, 0.33], "Hf21": [1.67, 2.97, -0.97], "Si127": [-1.91, -1.49, -2.64], "O169": [-2.96, -0.42, -2.11], "Hf27": [-1.94, -3.38, 0.14], "O157": [-2.14, -2.8, -1.7], "O62": [0.58, 3.08, -2.63], "O75": [-1.89, 3.31, -1.58], "Si132": [-0.92, 3.68, -2.82], "O89": [-1.53, 4.46, 1.64], "O87": [2.05, 0.56, -5.26]}, "end, those over 0.1 Å from the start": {"H227": [-0.92, 1.1, -0.79], "H226": [0.47, -0.24, 0.21], "Si150": [0.01, 0.94, -1.92], "O92": [-1.36, 1.16, 1.6], "O102": [2.04, 1.57, 0.83], "O96": [-0.49, -0.38, -2.65], "O112": [2.09, -1.1, 1.63], "Hf16": [2.61, -0.24, -0.09], "O59": [2.33, -1.9], "O115": [0.08, 3.39, 0.11], "Hf28": [-1.88, 2.75, 0.36], "Hf21": [1.83, 2.98, -0.84], "Si127": [-1.88, -1.29, -2.64], "O169": [-3.08, -0.41, -2.11], "Hf27": [-1.73, -3.42, 0.12], "O157": [-1.77, -2.56, -1.63], "O62": [0.12, 2.47, -2.59], "O75": [-2.11, 3.28, -1.56], "O70": [-3.96, -1.46, 0.82], "O89": [-1.49, 4.45, 1.67], "O87": [2.06, 0.56, -5.23]}}, "run_times": ["r²SCAN relaxation in our DFT code (225 atoms): 109 s on 16 vCPUs (AMD EPYC).", "r²SCAN single point with a search for lower states in our DFT code, 5 runs (224 to 226 atoms): 203 to 796 s each on 16 vCPUs (AMD EPYC, Intel Xeon).", "sketches of the reaction's routes from a model of springs: 4 s on 2 vCPUs (AMD EPYC).", "searches for saddles and their ends with a learned potential, and not DFT (226 atoms): 40 s on one shared H100.", "r²SCAN single point in our DFT code, 2 runs (226 atoms): 57 to 75 s each on 16 vCPUs (AMD EPYC, Intel Xeon).", "r²SCAN relaxation of a reaction's end in our DFT code, 5 runs (224 to 226 atoms): 110 to 1,019 s each on 16 vCPUs (AMD EPYC, Intel Xeon).", "search of the reaction's routes with the learned potential PET-MAD (226 atoms): 986 s on 16 vCPUs (AMD EPYC).", "r²SCAN elastic band in our DFT code (226 atoms): 10,010 s on 16 vCPUs (Intel Xeon).", "HSE06 relaxation in our DFT code (225 atoms): 633 s on 16 vCPUs (AMD EPYC).", "HSE06 single point with a search for lower states in our DFT code (225 atoms): 48 s on one H200.", "HSE06 relaxation of a reaction's end in our DFT code, 2 runs (226 atoms): 696 to 1,385 s each on 16 vCPUs (AMD EPYC, Intel Xeon).", "HSE06 elastic band in our DFT code (226 atoms): 6,153 s on 32 vCPUs (Intel Xeon).", "HSE06 single point with a search for lower states in our DFT code, 4 runs (224 to 226 atoms): 47 to 54 s each on one H100.", "HSE06 relaxation of a reaction's end in our DFT code (224 atoms): 27 s on one H100.", "HISS single point with a search for lower states in our DFT code, 4 runs (224 to 226 atoms): 65 to 80 s each on one H100.", "HISS single point with a search for lower states in our DFT code (225 atoms): 75 s on one H200.", "RPBE single point with a search for lower states in our DFT code, 5 runs (224 to 226 atoms): 91 to 245 s each on 16 vCPUs (AMD EPYC, Intel Xeon).", "r²SCAN+rVV10 single point with a search for lower states in our DFT code, 5 runs (224 to 226 atoms): 117 to 619 s each on 16 vCPUs (AMD EPYC, Intel Xeon).", "r²SCAN displacements of hydrogen in our DFT code, 3 runs (226 atoms): 411 to 890 s each on 16 vCPUs (AMD EPYC, Intel Xeon)."]}